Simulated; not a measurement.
{"formula": "CuInS2", "space_group": "Pna2_1", "property": "surface energy and band edges", "of": {"face": "(0 1 0)", "termination": "S, with CuIn at 0.10 Å beneath it as cut"}, "method": {"name": "r²SCAN on a slab, with HSE06 for the band edges that are marked so", "program": "dft", "known_error": "In our tests on ten faces, ionisation energies were on average 0.4 eV off in HSE06 and 0.8 in r²SCAN, and up to 1.1 and 1.7 too low (MgO), and seven faces' affinities 0.3 and 0.4 eV off on average, and up to 0.9 and 1.2; the surface energy is untested."}, "notes": ["The cut breaks 4.6 Cu–S (2.32 Å) and 4.6 In–S (2.49 Å) bonds per nm², for the two new faces together.", "The slab is bare and stoichiometric. A learned potential (PET-OMat) chose its cut and starting positions, from which r²SCAN relaxed it, with its middle held. A reconstruction may have been missed.", "The remaining notes are on the crystal's structure and ground state.", "r²SCAN puts Cu's and Ag's filled d levels too high, so such a compound's gap is typically 0.6 to 1.1 eV too narrow, and can close."], "structure": {"cell": {"a": 6.769, "b": 7.797, "c": 6.432}, "sites": [["Cu", "4a", 0.0839, 0.1255, 0], ["In", "4a", 0.0869, 0.624, 0.002], ["S", "4a", 0.0714, 0.1117, 0.6425], ["S", "4a", 0.0925, 0.6389, 0.6143]], "relaxed_in": "r²SCAN", "starting_structure": "a calculated one from the Open Quantum Materials Database", "slab": {"atoms": 48, "thickness_A": 23.4, "surface_cell": {"a": 6.43, "b": 6.77, "gamma": 90.0}}}, "values": {"surface_energy_J_per_m2": 0.5, "ionisation_energy_eV": 5.07, "electron_affinity_eV": 4.67, "ionisation_energy_hse06_eV": 5.67, "electron_affinity_hse06_eV": 4.46, "gap_at_face_eV": 0.4, "tensile_surface_stress_averaged_over_directions_N_per_m": 0.1, "outer_atoms_move_out_from_slab_middle_A": {"S": -0.09}}, "measured": ["Measured on CuInS2 (chalcopyrite, I-42d): electron affinity 4.04 eV.", "Measured on CuInS2 (I-42d): ionisation energy 5.05 eV."], "ground_state": {"method": "r²SCAN", "program": "dft", "energy_above_hull_meV_per_atom": 0, "magnetic_order": "none"}, "notes_on_the_results": {"notes": ["Another cut of this face gives 0.48 J/m²."]}, "run_times": {"this_property": ["The learned potential PET-OMat, first guess at the structure, which DFT may not use (16 atoms): 9 s on 4 vCPUs (AMD EPYC).", "The learned potential PET-OMat, screening and relaxations of candidate slabs, 3 runs (at most 128 atoms): from 69 s (1 face) to 8.8 min (13 faces) on 16 vCPUs (AMD EPYC), summing to 12 min.", "r²SCAN relaxation in a fixed cell, 8 runs (cell with vacuum): from 26 s (32 atoms, 12 k-points, 4 steps) to 53 s (48 atoms, 12 k-points, 5 steps) on 16 vCPUs (AMD EPYC), summing to 5.2 min.", "r²SCAN single point, 15 runs: from 24 s (32 atoms, 70 k-points) to 6.9 min (96 atoms, 27 k-points, cell with vacuum) on 16 vCPUs (AMD EPYC), summing to 20 min.", "r²SCAN single point, 7 runs: from 16 s (16 atoms, 5×5×5 k-mesh) to 39 s (32 atoms, 6 k-points, cell with vacuum) on 4 vCPUs (AMD EPYC), summing to 2.6 min.", "r²SCAN single point with band energies, 4 runs (48 atoms, cell with vacuum): from 64 s (25 k-points, bands at 20 k-points) to 70 s (25 k-points, bands at 16 k-points) on 16 vCPUs (AMD EPYC), summing to 4.5 min.", "r²SCAN single point with band energies (16 atoms, 54 k-points, bands at 1 k-point): 12 s on 4 vCPUs (AMD EPYC).", "HSE06 single point, 5 runs: from 27 s (16 atoms, 54 k-points) to 95 s (32 atoms, 9 k-points, cell with vacuum) on 16 vCPUs (AMD EPYC), summing to 6.1 min.", "Together these used 13 vCPU-hours.", "These runs were for 6 cuts of its faces together."]}}